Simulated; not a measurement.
{"formula": "Ba3Pd8In", "space_group": "R3m", "property": "Bader charges", "method": {"name": "r²SCAN, with Bader's analysis of the density", "program": "our DFT code", "known_error": "In our tests on over 100 crystals, our DFT code's and VASP's mean charges of an element differed by 0.01 e in the median, and by about 0.3 e at most, in perchlorates, where our DFT code's match a calculation with all the electrons."}, "notes": ["Sites are numbered by element in the order of the structure's list, and are given only where an element's atoms differ by 0.05 e or more.", "A Bader charge is not an oxidation state: in a salt it's usually smaller, and in an alloy it also counts how the atoms share the space.", "Our own script averages the atoms' charges, and gives any maximum of the density on a bond between two like atoms of a non-metal or metalloid to those atoms.", "Electrons between the atoms, as in an electride, count as an atom's unless the density has a maximum there."], "structure": {"cell": {"a": 5.593, "c": 27.424}, "sites": [["Ba", "3a", 0, 0, 0], ["Ba", "3a", 0, 0, 0.1264], ["Ba", "3a", 0, 0, 0.5055], ["Pd", "3a", 0, 0, 0.3139], ["Pd", "3a", 0, 0, 0.8147], ["Pd", "9b", 0.1661, 0.8339, 0.9004], ["Pd", "9b", 0.1688, 0.8312, 0.3951], ["In", "3a", 0, 0, 0.6292]], "relaxed_in": "r²SCAN", "starting_structure": "a calculated one from the Alexandria database"}, "values": {"mean_charges_e": {"Ba": 1.17, "Pd": -0.49, "In": 0.45}, "charges_of_unlike_sites_e": {"Pd1": -0.4, "Pd2": -0.58, "Pd3": -0.48, "Pd4": -0.51}, "mean_basin_volumes_Å3": {"Ba": 22.6, "Pd": 19.8, "In": 21.4}}, "ground_state": {"method": "r²SCAN", "program": "our DFT code", "energy_above_hull_meV_per_atom": 72, "magnetic_order": "none"}, "run_times": {"this_property": ["Our DFT code, r²SCAN single point with Bader charges (12 atoms, 392 k-points): 92 s on 4 vCPUs (Intel Xeon)."]}}